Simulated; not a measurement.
{"formula": "PtSe2", "space_group": "R-3m", "property": "band gap", "method": {"name": "HSE06, without phonons or spin–orbit coupling, but for the values that name the coupling", "program": "dft", "known_error": "In our tests on nine compounds of Pd, Pt or Ir without moments, none an oxide, fluoride or chloride, HSE06 missed the measured gap by 0.3 eV on average, either way."}, "notes": ["HSE06's band edges were sought on its k-mesh, at points where the ground state's bands lie at or near their edges, and where its own levels pointed to a narrower gap. So a place that symmetry doesn't fix is usually taken from those bands, and is only rough.", "The change that spin–orbit coupling makes to the gap is from HSE06 made self-consistent with it.", "Coordinates of k are in the reciprocal axes of the conventional cell."], "values": {"band_gap_eV": 0.43, "gap_type": "indirect", "valence_top_at": "Γ", "conduction_bottom_at": "near k = (0, 0.27, 1.13)", "least_direct_gap_eV": 1.1, "least_direct_gap_at": "near k = (0, 0.24, 1.3)", "band_gap_with_spin_orbit_eV": 0.44, "least_direct_gap_with_spin_orbit_eV": 1.1}, "measured": ["Measured on PtSe2 (1T, P-3m1): band gap 0.62 eV (film, bilayer, scanning tunneling spectroscopy)."], "structure": {"cell": {"a": 3.708, "c": 33.216}, "sites": [["Pt", "6c", 0, 0, 0.0804], ["Se", "6c", 0, 0, 0.2132], ["Se", "6c", 0, 0, 0.3745]], "relaxed_in": "r²SCAN+rVV10", "starting_structure": "a calculated one from the Open Quantum Materials Database"}, "ground_state": {"method": "r²SCAN+rVV10", "program": "dft", "energy_above_hull_meV_per_atom": 5, "band_gap_eV": 0.18, "band_gap_with_spin_orbit_eV": 0.18, "magnetic_order": "none"}, "notes_on_the_results": {"notes": ["The remaining notes are on the crystal's structure and ground state.", "The crystal lies 5 meV per atom above another structure of this formula, a measured one (COD 1539198) in space group P-3m1."]}, "run_times": {"this_property": ["HSE06 single point with band energies, 2 runs (6 atoms): 12 s (49 k-points, bands at 2 k-points) and 16 s (121 k-points, bands at 3 k-points) on 16 vCPUs (AMD EPYC).", "HSE06 single point (6 atoms, 121 k-points): 25 s on 16 vCPUs (AMD EPYC).", "HSE06+SOC single point with band energies (6 atoms, 49 k-points, bands at 2 k-points): 47 s on 16 vCPUs (AMD EPYC).", "Together these used 27 vCPU-minutes."]}}